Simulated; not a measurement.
{"formula": "C12H10Cl2NNaO5", "space_group": "P-1", "property": "electric field gradients and quadrupole couplings", "method": {"name": "r²SCAN+rVV10", "program": "dft", "known_error": "In our tests on 74 crystals, 83 quadrupole couplings of various elements lay typically 10% from the measured ones, and within 25% four times in five, though small ones can be far off."}, "notes": ["The gradients are for atoms at rest. Vzz is the tensor's principal value of largest size. A coupling is the size of eQVzz/h, for the isotope's tabulated quadrupole moment Q (Stone, IAEA, INDC(NDS)-0833, 2021). A site's number counts its element's sites in the structure's order.", "Our tests had no ²H, and no ¹⁴N in a molecule. Where water or a CH₃, NH₃ or NH₄ group turns, a measured coupling is an average, and can be far smaller.", "The remaining notes are on the crystal's structure and ground state.", "The gap in r²SCAN+rVV10 is typically 20 to 30% too narrow, by our tests."], "caution": "Some of these results are doubtful; see the notes after them.", "structure": {"cell": {"a": 4.877, "b": 8.141, "c": 16.332, "alpha": 87.16, "beta": 83.53, "gamma": 90.41}, "sites": [["Na", "2i", 0.2082, 0.0337, 0.2433], ["C", "2i", -0.0095, 0.4412, 0.6941], ["C", "2i", 0.0397, 0.9166, 0.923], ["C", "2i", 0.0511, 0.5054, 0.1636], ["C", "2i", 0.0609, 0.9319, 0.5798], ["C", "2i", 0.1084, 0.5165, 0.3866], ["C", "2i", 0.1547, 0.3857, 0.8503], ["C", "2i", 0.1669, 0.9416, 0.0639], ["C", "2i", 0.1659, 0.9382, 0.4282], ["C", "2i", 0.1862, 0.8656, 0.988], ["C", "2i", 0.1959, 0.3284, 0.706], ["C", "2i", 0.2083, 0.8783, 0.5081], ["C", "2i", 0.2779, 0.3011, 0.7841], ["O", "2i", 0.0603, 0.8569, 0.8533], ["O", "2i", 0.0961, 0.8816, 0.6517], ["O", "2i", 0.3011, 0.9026, 0.1219], ["O", "2i", 0.2964, 0.8943, 0.3632], ["O", "2i", 0.4734, 0.7506, 0.747], ["N", "2i", 0.1263, 0.4812, 0.2399], ["H", "2i", -0.0017, 0.4108, 0.5658], ["H", "2i", 0.0711, 0.386, 0.4031], ["H", "2i", 0.1594, 0.434, 0.1165], ["H", "2i", 0.2165, 0.3655, 0.9114], ["H", "2i", 0.3294, 0.541, 0.3841], ["H", "2i", 0.2831, 0.3972, 0.2483], ["H", "2i", 0.2926, 0.2632, 0.6543], ["H", "2i", 0.3371, 0.7694, 0.7948], ["H", "2i", 0.3746, 0.7828, 0.6996], ["H", "2i", 0.4385, 0.2146, 0.7949], ["Cl", "2i", 0.41, 0.701, 0.9739], ["Cl", "2i", 0.4662, 0.7347, 0.5191]], "relaxed_in": "r²SCAN+rVV10", "starting_structure": "a measured one from the Crystallography Open Database"}, "values": {"sites": {"Na": {"Vzz_1e21_V_per_m2": -1.94, "asymmetry": 0.32, "isotope": "23Na", "quadrupole_coupling_size_MHz": 4.88, "highest_NQR_line_MHz": 2.48}, "C1": {"Vzz_1e21_V_per_m2": -3.49, "asymmetry": 0.85}, "C2": {"Vzz_1e21_V_per_m2": 3.5, "asymmetry": 0.46}, "C3": {"Vzz_1e21_V_per_m2": -3.42, "asymmetry": 0.78}, "C4": {"Vzz_1e21_V_per_m2": 3.46, "asymmetry": 0.46}, "C5": {"Vzz_1e21_V_per_m2": 1.25, "asymmetry": 0.17}, "C6": {"Vzz_1e21_V_per_m2": 3.0, "asymmetry": 0.15}, "C7": {"Vzz_1e21_V_per_m2": 3.58, "asymmetry": 0.33}, "C8": {"Vzz_1e21_V_per_m2": 3.58, "asymmetry": 0.34}, "C9": {"Vzz_1e21_V_per_m2": 4.55, "asymmetry": 0.06}, "C10": {"Vzz_1e21_V_per_m2": 3.08, "asymmetry": 0.26}, "C11": {"Vzz_1e21_V_per_m2": 4.44, "asymmetry": 0.06}, "C12": {"Vzz_1e21_V_per_m2": 4.52, "asymmetry": 0.09}, "O1": {"Vzz_1e21_V_per_m2": -14.4, "asymmetry": 0.41, "isotope": "17O", "quadrupole_coupling_size_MHz": 8.9, "highest_NQR_line_MHz": 2.59}, "O2": {"Vzz_1e21_V_per_m2": -14.5, "asymmetry": 0.39, "isotope": "17O", "quadrupole_coupling_size_MHz": 8.99, "highest_NQR_line_MHz": 2.62}, "O3": {"Vzz_1e21_V_per_m2": -15.7, "asymmetry": 0.19, "isotope": "17O", "quadrupole_coupling_size_MHz": 9.7, "highest_NQR_line_MHz": 2.89}, "O4": {"Vzz_1e21_V_per_m2": -15.8, "asymmetry": 0.18, "isotope": "17O", "quadrupole_coupling_size_MHz": 9.77, "highest_NQR_line_MHz": 2.91}, "O5": {"Vzz_1e21_V_per_m2": -13.0, "asymmetry": 0.78, "isotope": "17O", "quadrupole_coupling_size_MHz": 8.07, "highest_NQR_line_MHz": 2.21}, "N": {"Vzz_1e21_V_per_m2": 2.24, "asymmetry": 0.06, "isotope": "14N", "quadrupole_coupling_size_MHz": 1.11, "highest_NQR_line_MHz": 0.847}, "H1": {"Vzz_1e21_V_per_m2": 2.82, "asymmetry": 0.05, "isotope": "2H", "quadrupole_coupling_size_MHz": 0.195, "highest_NQR_line_MHz": 0.149}, "H2": {"Vzz_1e21_V_per_m2": 2.75, "asymmetry": 0.04, "isotope": "2H", "quadrupole_coupling_size_MHz": 0.19, "highest_NQR_line_MHz": 0.144}, "H3": {"Vzz_1e21_V_per_m2": 2.84, "asymmetry": 0.09, "isotope": "2H", "quadrupole_coupling_size_MHz": 0.196, "highest_NQR_line_MHz": 0.151}, "H4": {"Vzz_1e21_V_per_m2": 2.86, "asymmetry": 0.05, "isotope": "2H", "quadrupole_coupling_size_MHz": 0.197, "highest_NQR_line_MHz": 0.151}, "H5": {"Vzz_1e21_V_per_m2": 2.78, "asymmetry": 0.05, "isotope": "2H", "quadrupole_coupling_size_MHz": 0.192, "highest_NQR_line_MHz": 0.147}, "H6": {"Vzz_1e21_V_per_m2": 2.2, "asymmetry": 0.2, "isotope": "2H", "quadrupole_coupling_size_MHz": 0.152, "highest_NQR_line_MHz": 0.122}, "H7": {"Vzz_1e21_V_per_m2": 2.72, "asymmetry": 0.05, "isotope": "2H", "quadrupole_coupling_size_MHz": 0.188, "highest_NQR_line_MHz": 0.143}, "H8": {"Vzz_1e21_V_per_m2": 3.27, "asymmetry": 0.12, "isotope": "2H", "quadrupole_coupling_size_MHz": 0.226, "highest_NQR_line_MHz": 0.176}, "H9": {"Vzz_1e21_V_per_m2": 3.39, "asymmetry": 0.12, "isotope": "2H", "quadrupole_coupling_size_MHz": 0.234, "highest_NQR_line_MHz": 0.182}, "H10": {"Vzz_1e21_V_per_m2": 2.83, "asymmetry": 0.01, "isotope": "2H", "quadrupole_coupling_size_MHz": 0.195, "highest_NQR_line_MHz": 0.147}, "Cl1": {"Vzz_1e21_V_per_m2": 33.9, "asymmetry": 0.12, "Vzz_axis": "towards a neighbouring C", "isotope": "35Cl", "quadrupole_coupling_size_MHz": 67.0, "highest_NQR_line_MHz": 33.6}, "Cl2": {"Vzz_1e21_V_per_m2": 34.4, "asymmetry": 0.07, "Vzz_axis": "towards a neighbouring C", "isotope": "35Cl", "quadrupole_coupling_size_MHz": 68.0, "highest_NQR_line_MHz": 34.0}}}, "ground_state": {"method": "r²SCAN+rVV10", "program": "dft", "energy_above_hull_meV_per_atom": 269, "magnetic_order": "none"}, "notes_on_the_results": {"notes": ["By Löwdin's projections, Cl1's p orbital along the axis of Vzz holds 1.30 electrons, and the two across it 1.94 each on average; Cl2's p orbital along the axis of Vzz holds 1.29 electrons, and the two across it 1.94 each on average. These counts move charge from anions to cations, so they compare only between sites with like neighbours, and to about 0.03 electron. In our tests such counts followed large changes of a gradient, but not always those of about 10%.", "Where the asymmetry is near 1, Vzz's sign and axis say little.", "The remaining notes are on the crystal's structure and ground state.", "Its volume ends 7% smaller than in the measured structure from which it began. The calculation leaves out thermal and zero-point expansion."]}, "run_times": {"this_property": ["r²SCAN+rVV10 single point with electric field gradients (62 atoms, 64 k-points): 32 s on 16 vCPUs (AMD EPYC).", "r²SCAN+rVV10 single point (62 atoms, 64 k-points): 50 s on 16 vCPUs (AMD EPYC).", "Together these used 22 vCPU-minutes."]}}